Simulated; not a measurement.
{"formula": "AuIn7", "space_group": "Fm-3m", "property": "optical response and colour of a metal", "method": {"name": "r²SCAN", "program": "dft", "known_error": "In our tests on 21 metals, its reflectance near 633 nm missed the measured one by 4 percentage points in the median, but by 19 to 28 in copper, TiN and AuAl₂, and in an earlier test by 38 in VN."}, "notes": ["The spectrum is that of independent particles, without local fields or spin–orbit coupling. The free electrons' damping isn't calculated, but taken as 0.1 eV. The transitions between bands are smeared by 0.1 eV, and their lifetimes, which would smooth peaks and dips, are left out.", "A reflectance is a flat surface's at normal incidence, and the colour is that of its mirror reflection in daylight. They and ε are means over polarisations. The film is free-standing and has that mean ε, and the sunlight is AM1.5G. The sphere is far smaller than the wavelength, and a value for a range is a mean over photon energy.", "The lowest plasmon is taken as the first energy at which ε₁ rises through zero with an ε₂ under 2, or under 5 if that zero is sharp. The strongest peak of energy loss can lie far higher. Over 8 eV ε₁ often grazes zero, so the plasmon can be many eV wide, and another zero could have counted. Its energy hasn't been tested against measurement."], "values": {"unscreened_plasma_energy_of_free_electrons_eV": 8.91, "lowest_plasmon_eV": 11.14, "interband_onset_eV": null, "reflectance_percent": {"450 nm": 89, "550 nm": 89, "633 nm": 88, "650 nm": 88}, "permittivity_at_633_nm": {"ε1": -38, "ε2": 18}, "interband_ε2": {"0.5 eV": 143, "0.75 eV": 76, "1 eV": 44, "1.25 eV": 33, "1.5 eV": 34, "2 eV": 16, "3 eV": 4.6, "5 eV": 1.6}, "plasmonic_quality_−ε1/ε2_at_633_nm": 2.1, "colour_CIELAB": {"L*": 96, "a*": -1, "b*": 0, "C*": 1}, "sunlight_absorbed_by_an_opaque_piece_percent": 10, "daylight_through_a_10_nm_film_percent": 14, "absorption_of_a_small_sphere_in_water_um2_per_um3": {"400 to 700 nm": 4.2, "700 to 1350 nm": 1.1}, "mean_interband_ε2_from_800_to_2500_nm": 58}, "structure": {"cell": {"a": 9.246}, "sites": [["Au", "4a", 0, 0, 0], ["In", "4b", 0.5, 0.5, 0.5], ["In", "24d", 0, 0.25, 0.25]], "relaxed_in": "r²SCAN", "starting_structure": "a calculated one from the Alexandria database"}, "ground_state": {"method": "r²SCAN", "program": "dft", "energy_above_hull_meV_per_atom": 121, "magnetic_order": "none"}, "notes_on_the_results": {"notes": ["With the transitions between bands, the lowest plasmon lies at 11.14 eV, where the mean ε₁ rises through zero and ε₂, with the free electrons' part, is 0.24.", "The mean ε₂ of the transitions between bands is already over 1 at 0.3 eV, the lowest energy that is looked at, so no onset is given. A clear window, in which it stays under 1 just above the plasmon, is looked for only where the plasmon lies under 5 eV.", "The absorption of a small sphere of it in water has no strong, clear peak between 0.5 and 5 eV, but rises to 122 μm² per μm³ by 5 eV. The sphere's plasmon needs ε₁ near −3.5 and a small ε₂."]}, "run_times": {"this_property": ["r²SCAN single point with independent-particle optics (8 atoms, 7×7×7 k-mesh, 115 bands, k·p interpolation between the k-points): 51 s on 4 vCPUs (Intel Xeon)."]}}